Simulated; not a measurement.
{"formula": "LaNiAs", "space_group": "P6_3/mmc", "property": "electric field gradients and quadrupole couplings", "method": {"name": "r²SCAN", "program": "our DFT code", "known_error": "In our tests on 74 crystals, 83 quadrupole couplings of various elements lay typically 10% from the measured ones, and within 25% four times in five, though small ones can be far off."}, "notes": ["The gradients are for atoms at rest. Vzz is the tensor's principal value of largest size. A coupling is the size of eQVzz/h, for the isotope's tabulated quadrupole moment Q (Stone, IAEA, INDC(NDS)-0833, 2021).", "The gradient at Ni is less sure than the known error says. In our repeats of gradients over 0.3 × 10²¹ V/m² that passed our other checks, our DFT code's and VASP's sizes differed by over a quarter at 17 of 48 sites of Ni and 12 of 44 of Ir, against 4% of all others."], "caution": "Some of these results are doubtful; see the notes after them.", "structure": {"cell": {"a": 4.153, "c": 8.249}, "sites": [["La", "2a", 0, 0, 0], ["Ni", "2c", "1/3", "2/3", 0.25], ["As", "2d", "1/3", "2/3", 0.75]], "relaxed_in": "r²SCAN", "starting_structure": "a calculated one from the Open Quantum Materials Database"}, "values": {"sites": {"La": {"Vzz_1e21_V_per_m2": -4.33, "asymmetry": 0.0, "isotope": "139La", "quadrupole_coupling_size_MHz": 21.6, "highest_NQR_line_MHz": 4.62}, "Ni": {"Vzz_1e21_V_per_m2": 7.34, "asymmetry": 0.0, "isotope": "61Ni", "quadrupole_coupling_size_MHz": 28.7, "highest_NQR_line_MHz": 14.4}, "As": {"Vzz_1e21_V_per_m2": -4.71, "asymmetry": 0.0, "Vzz_axis": "along c", "isotope": "75As", "quadrupole_coupling_size_MHz": 35.4, "highest_NQR_line_MHz": 17.7}}}, "ground_state": {"method": "r²SCAN", "program": "our DFT code", "energy_above_hull_meV_per_atom": 47, "magnetic_order": "none"}, "notes_on_the_results": {"notes": ["By Löwdin's projections, As's p orbital along the axis of Vzz holds 1.37 electrons, and the two across it 1.30 each on average. These counts move charge from anions to cations, so they compare only between sites with like neighbours, and to about 0.03 electron. In our tests an imbalance of under 0.2 electron followed the gradient poorly.", "At La and Ni, a coarser mesh of k-points may change the gradient by up to a quarter, or by 0.04 × 10²¹ V/m² where it is small."]}, "run_times": {"this_property": ["Our DFT code, r²SCAN single point with electric field gradients (6 atoms, 4,000 k-points): 22 s on 16 vCPUs (Intel Xeon).", "Our DFT code, r²SCAN single point with electric field gradients (6 atoms, 1,800 k-points): 17 s on 4 vCPUs (AMD EPYC).", "Our DFT code, r²SCAN single point (6 atoms, 864 k-points): 14 s on 4 vCPUs (AMD EPYC).", "Together these used 7.9 vCPU-minutes."]}}